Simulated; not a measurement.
{"formula": "Rb6Mn3Cl14", "space_group": "P3", "property": "band gap", "method": {"name": "HSE06, without phonons or spin–orbit coupling", "program": "dft", "known_error": "In our tests on 44 magnetic insulators of 3d metals, HSE06 missed the measured gap, mostly an edge of absorption, by 0.7 eV on average, and was usually too wide."}, "notes": ["The least direct gap is taken within one spin.", "HSE06 can hold up moments and open a false gap in a compound that is really a metal, as many with one d electron or a mixed valence are.", "The remaining notes are on the crystal's structure and ground state.", "r²SCAN+U+rVV10 can choose the wrong magnetic order, or give one to a crystal that really has none."], "caution": "The crystal's structure or ground state is in some doubt; see the notes after the results.", "values": {"band_gap_eV": 1.23, "gap_type": "indirect, but nearly direct", "valence_top_at": "Γ", "conduction_bottom_at": "L", "least_direct_gap_eV": 1.25, "least_direct_gap_at": "Γ", "sizes_of_the_largest_moments_within_atomic_spheres_μB": {"Mn": 4.32}}, "structure": {"cell": {"a": 11.435, "c": 6.433}, "sites": [["Rb", "3d", 0.0449, 0.4683, 0], ["Rb", "3d", 0.2866, 0.2032, 0.4974], ["Mn", "1a", 0, 0, 0.0658], ["Mn", "1b", "1/3", "2/3", 0.5714], ["Mn", "1c", "2/3", "1/3", 0.7396], ["Cl", "1a", 0, 0, 0.7009], ["Cl", "1b", "1/3", "2/3", 0.2058], ["Cl", "3d", 0.0636, 0.218, 0.1948], ["Cl", "3d", 0.1862, 0.7395, 0.6989], ["Cl", "3d", 0.4782, 0.2665, 0.9452], ["Cl", "3d", 0.5428, 0.1453, 0.5354]], "relaxed_in": "r²SCAN+U+rVV10 (U = 1.7 eV on Mn)", "starting_structure": "a calculated one from the Alexandria database"}, "ground_state": {"method": "r²SCAN+U+rVV10", "program": "dft", "energy_above_hull_meV_per_atom": 60, "band_gap_eV": 0.37, "magnetic_order": "ferromagnetic", "kind_of_order_is_decided_in_this_method": false}, "notes_on_the_results": {"notes": ["Both edges belong to the majority spin.", "The remaining notes are on the crystal's structure and ground state.", "The magnetic order is undecided, since the lowest states are too close to rank with confidence.", "The gap depends on the order: in r²SCAN+U+rVV10 and on the same k-points, another state, with opposed spins and no net moment, has a gap that is 0.08 eV wider."]}, "run_times": {"this_property": ["HSE06 single point with band energies (23 atoms, 16 k-points, bands at 1 k-point, spin-polarised): 1.9 min on 32 vCPUs (Intel Xeon)."]}}